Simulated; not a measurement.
{"formula": "Hf2ON2", "space_group": "I4/mmm", "property": "effective masses", "method": {"name": "r²SCAN without spin–orbit coupling or phonons, as the bare bands' conductivity masses, averaged over each edge's carriers at 300 K", "program": "The DFT code and BoltzTraP2 26.3.1", "known_error": "In our tests against HSE06 with spin–orbit coupling, r²SCAN's mean masses were 8% off for the electrons of 12 semiconductors and 13% off for the holes of nine, which were mostly too light."}, "notes": ["A carrier's mass is the harmonic mean over directions.", "The distance to the next band is the least at one k-point, among the states within 0.1 eV of the edge.", "Values are capped at 50 mₑ. A heavier mass is only rough, and the interpolation's noise can make it far too light.", "Coordinates of k are in the reciprocal axes of the conventional cell.", "The remaining notes are on the crystal's structure and ground state.", "The gap in r²SCAN is typically 20 to 30% too narrow, by our tests."], "structure": {"cell": {"a": 3.991, "c": 10.852}, "sites": [["Hf", "4e", 0, 0, 0.179], ["O", "2a", 0, 0, 0], ["N", "4d", 0, 0.5, 0.25]], "relaxed_in": "r²SCAN", "starting_structure": "a calculated one from the Open Quantum Materials Database"}, "values": {"electron_mass_mₑ": 0.37, "electron_masses_by_direction_mₑ": {"in the ab plane": 0.25, "along c": 50}, "electron_density_of_states_mass_mₑ": 1.1, "effective_density_of_conduction_states_at_300_K_per_cm3": 2.7e+19, "conduction_bottom_at": "Γ", "distance_to_the_next_conduction_band_eV": 0.76, "hole_mass_mₑ": 0.64, "hole_masses_by_direction_mₑ": {"in the ab plane": 0.43, "along c": "over 50"}, "hole_density_of_states_mass_mₑ": 5.2, "effective_density_of_valence_states_at_300_K_per_cm3": 2.9e+20, "valence_top_at": "near k = (0.23, 0.23, 1)", "distance_to_the_next_valence_band_eV": 1.37}, "ground_state": {"method": "r²SCAN", "program": "dft", "energy_above_hull_meV_per_atom": 46, "magnetic_order": "none"}, "notes_on_the_results": {"notes": ["Holes, whose edge lies at a point near k = (0.23, 0.23, 1): 0.43 mₑ in the ab plane and 120 along c, with a harmonic mean of 0.64. Their density-of-states mass, with all bands and valleys, is 5.16 mₑ. At the edge's own wavevector, the next band lies 2.23 eV lower. Among the states within 0.1 eV of the edge, that vertical distance falls to about 1.37 eV.", "The remaining notes are on the crystal's structure and ground state.", "The crystal's relaxation began in space group C2/m with 5 atoms in the primitive cell, and ended within 0.03 Å of the higher symmetry of space group I4/mmm.", "The crystal lies 46 meV per atom above another structure of this formula, one from the Materials Project in space group P1."]}, "run_times": {"this_property": ["r²SCAN single point with band energies, 7 runs (5 atoms, 128 k-points): from 6 s (bands at 65 k-points) to 14 s (bands at 320 k-points) on 4 vCPUs, summing to 57 s.", "BoltzTraP2, band interpolation and Boltzmann transport (5 atoms, 3 bands, 781 irreducible k-points): 41 s on 4 vCPUs (AMD EPYC).", "Together these used 6.5 vCPU-minutes."]}}